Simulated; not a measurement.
{"formula": "La2PdSn2", "space_group": "C2/m", "property": "magnetic ground state among collinear orders", "method": {"name": "r²SCAN", "program": "dft", "known_error": "On metals with no moment on V to Ni or in an f shell in our tests, it told rightly whether a magnet has a net moment or is an antiferromagnet in 4 of 7, gave moments to 7 of 18 that have no magnetic order, and made weak magnets' moments several times too large."}, "notes": ["The moments are spins alone, and a site's is that within a sphere whose radius is about 0.4 of its atom's shortest bond.", "A label such as La2 counts that element's sites, in the structure's order.", "The values with spin–orbit coupling rest on a further run, with no atom moved and the spins started along c. All the others leave it out.", "The polarisation is averaged over about 0.1 eV."], "caution": "Some of these results are doubtful; see the notes after them.", "structure": {"cell": {"a": 11.428, "b": 4.743, "c": 11.585, "beta": 117.89}, "sites": [["La", "4i", 0.0146, 0, 0.3356], ["La", "4i", 0.1867, 0, 0.1178], ["Pd", "4i", 0.2751, 0, 0.6598], ["Sn", "4i", 0.3513, 0, 0.44], ["Sn", "4i", 0.4782, 0, 0.1178]], "relaxed_in": "r²SCAN", "starting_structure": "a calculated one from the Alexandria database"}, "values": {"magnetic_order": "ferromagnetic", "kind_of_order_is_decided_in_this_method": false, "net_moment_μB_per_formula_unit": 0.2, "magnetisation_T": 0.017, "site_moments_μB": {"La2": 0.07}, "spin_polarisation_at_fermi_level_percent": 31, "with_spin_orbit": {"net_spin_moment_μB_per_formula_unit": 0.18}, "without_it_on_the_same_k_points": {"net_spin_moment_μB_per_formula_unit": 0.18}, "list_of_orders": [{"order": "parallel spins", "energy_meV_per_magnetic_atom": -1.6}, {"order": "no moments", "energy_meV_per_magnetic_atom": 0}]}, "ground_state": {"method": "r²SCAN", "program": "dft", "energy_above_hull_meV_per_atom": 15}, "notes_on_the_results": {"notes": ["By their coarse meshes of k-points, the list's energies can be several meV off.", "The magnetic order is undecided, since the lowest states are too close to rank with confidence. The values are for one of them. DFT often gives a metal weak moments that the real one lacks, so this one's may not be real.", "This is the lowest state found from eight collinear starts. The list's distances and energies, per magnetic atom, are from rougher runs with fewer k-points, on the structure relaxed from parallel spins. With the full k-points, and relaxed only where that promised a gain, the best other state lies 1.8 meV per magnetic atom higher. The atoms that count as magnetic here are half of the La."]}}